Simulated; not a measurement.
{"formula": "LaPd2F11", "space_group": "I4/mcm", "property": "dielectric response", "method": {"name": "r²SCAN perturbation theory, at 0 K", "program": "dft"}, "notes": ["The indices and the reflectance, at normal incidence, hold well below the gap and above the vibrations, and the polarisability is by Clausius and Mossotti's relation. A single permittivity is a mean over directions, and the single index and the reflectance follow from the mean electronic permittivity. The principal indices are listed lowest first, and the birefringence is their spread.", "Tensors have x along a and y in the plane of a and b, and a Born tensor is that of the atom at its site's listed position, with a row for each direction of the field. An element's sites are numbered in the structure's order.", "The listed frequencies are harmonic, at Γ and transverse, with each degenerate set given once, and a negative one is imaginary. Stability away from Γ wasn't calculated.", "The remaining notes are on the crystal's structure and ground state.", "In our tests on compounds of Rh, Ir, Pd, Pt or Au with oxygen or a halogen, the gap in r²SCAN was typically 30 to 50% narrower than HSE06's, which may itself be too wide."], "structure": {"cell": {"a": 8.854, "c": 10.562}, "sites": [["La", "4a", 0, 0, 0.25], ["Pd", "8h", 0.1615, 0.6615, 0], ["F", "4d", 0, 0.5, 0], ["F", "8h", 0.3082, 0.8082, 0], ["F", "32m", 0.0589, 0.2257, 0.3708]], "relaxed_in": "r²SCAN", "starting_structure": "a calculated one from the Alexandria database"}, "values": {"static_permittivity": null, "electronic_permittivity": 3.15, "ionic_permittivity": null, "refractive_index": 1.77, "principal_refractive_indices": [1.711, 1.804, 1.804], "birefringence": 0.093, "reflectance_below_the_gap": 0.078, "electronic_polarisability_Å3_per_formula_unit": 20.6, "static_permittivity_tensor": null, "electronic_permittivity_tensor": [[3.25, 0, 0], [0, 3.25, 0], [0, 0, 2.93]], "born_charges_e": [{"site": "La", "mean": 4.97, "tensor": [[4.89, 0, 0], [0, 4.89, 0], [0, 0, 5.12]]}, {"site": "Pd", "mean": 3.45, "tensor": [[3.58, -0.21, 0], [-0.21, 3.58, 0], [0, 0, 3.19]]}, {"site": "F1", "mean": -1.73, "tensor": [[-2.45, -1.19, 0], [-1.19, -2.45, 0], [0, 0, -0.29]]}, {"site": "F2", "mean": -0.46, "tensor": [[-0.57, -0.24, 0], [-0.24, -0.57, 0], [0, 0, -0.24]]}, {"site": "F3", "mean": -1.15, "tensor": [[-0.81, -0.65, -0.64], [-0.48, -1.3, -0.83], [-0.55, -1.01, -1.34]]}], "infrared_active_frequencies_cm-1": [-45, 102, 116, 126, 172, 189, 194, 208, 227, 246, 262, 273, 297, 515, 541, 549, 583, 683], "permittivity_that_each_adds": null, "other_optical_frequencies_cm-1": [-61, 53, 60, 77, 85, 87, 90, 114, 116, 147, 151, 151, 156, 166, 180, 186, 208, 209, 226, 229, 229, 249, 250, 254, 255, 280, 285, 289, 291, 306, 311, 538, 544, 545, 557, 559, 560, 567, 599, 607, 687, 688], "highest_polar_longitudinal_frequency_cm-1": 690}, "ground_state": {"method": "r²SCAN", "program": "dft", "energy_above_hull_meV_per_atom": 29, "magnetic_order": "none"}, "notes_on_the_results": {"notes": ["The static permittivity is too unsure to count as a result. A vibration at Γ is imaginary, at 61i cm⁻¹, so in r²SCAN the crystal would distort, unless zero-point motion or heat holds it. The ions' response holds only at a minimum. Moving the atoms along the vibration at 61i cm⁻¹ would lower the space group to I-42m. From the electrons and the real vibrations alone, the static permittivity would be 7.47 in the plane of a and b and 7.82 along c, with a mean of 7.58.", "The lowest optical vibration's kinetic energy is 100% F, and the highest one's 83% F and 17% Pd.", "By site, the lowest vibration's kinetic energy is 68% F1, 17% F3 and 15% F2.", "The structure's symmetry forbids piezoelectricity."], "on_the_method": {"known_error": "In our tests against measurements, in r²SCAN, electronic permittivities under 5, in transition metals' compounds, were typically 10% off (4 crystals)."}}, "run_times": {"this_property": ["r²SCAN DFPT Γ-point phonons, permittivity and Born charges with their ground state (28 atoms, 45 k-points, further k-points of its own for the field's response): 6.5 min on 16 vCPUs (Intel Xeon)."]}}